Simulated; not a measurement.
{"formula": "Ca3IrIn3Sn2", "space_group": "P-62m", "property": "band gap", "method": {"name": "HSE06, without phonons or spin–orbit coupling", "program": "dft", "known_error": "In our tests HSE06 closed several narrow gaps, of up to 0.3 eV, and an optical one of 0.75 eV. A zero can also be false where the real crystal has a lower symmetry."}, "values": {"band_gap_eV": 0.0, "band_gap_with_spin_orbit_eV": null}, "structure": {"cell": {"a": 7.605, "c": 4.499}, "sites": [["Ca", "3f", 0.3979, 0, 0], ["Ir", "1a", 0, 0, 0], ["In", "3g", 0.7676, 0, 0.5], ["Sn", "2d", "1/3", "2/3", 0.5]], "relaxed_in": "r²SCAN", "starting_structure": "a calculated one from the Alexandria database"}, "ground_state": {"method": "r²SCAN", "program": "dft", "energy_above_hull_meV_per_atom": 30, "band_gap_eV": 0.0, "band_gap_with_spin_orbit_eV": 0.0, "magnetic_order": "none"}, "notes_on_the_results": {"notes": ["HSE06 with spin–orbit coupling wasn't run, since so plain a metal would have no gap with it either."]}, "run_times": {"this_property": ["HSE06 single point with band energies (9 atoms, 96 k-points, bands at 7 k-points): 48 s on 16 vCPUs (AMD EPYC)."]}}